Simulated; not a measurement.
{"series": "Ag adatoms on faces of W", "what_changes": "the face", "about": "These values are gathered from the members' own records, and the series may have further members that aren't given here. A pair of members is compared in the methods that have both. The methods disagree on it if two put it in opposite orders, each by more than any stated margin, and it's otherwise too close to tell if one is within that margin. Signs are counted likewise. A percentage is null where the mean size is within the margin. Agreement between methods doesn't show that they're right.", "quantities": [{"quantity": "barrier for hopping, in the easiest direction, in eV", "methods_and_checks": ["Plane-wave PAW in the DFT code. Sites and paths were searched on a learned potential that was corrected to each member's first method, and were converged in every semilocal one, while any hybrid's values are single points. A barrier for hopping is the highest saddle on the lowest route that was found from the adatom's lowest site to a copy of it, less that site's energy. On flat faces, mostly of metals, r²SCAN+rVV10's barriers have a median error of 26% against 87 measurements, which misses our mark of 20%."], "members": [{"member": "W(100)", "note": "Its own record lists a doubt.", "r²SCAN+rVV10": 0.453, "PBEsol": 0.504, "RPBE": 0.29}, {"member": "W(110)", "r²SCAN+rVV10": 0.214, "PBEsol": 0.22, "RPBE": 0.159}, {"member": "W(211)", "note": "Its own record lists a doubt.", "PBEsol": 0.256, "r²SCAN+rVV10": 0.248, "RPBE": 0.208}], "agreement": {"margin": 0.02, "all methods": {"on_each_member's_sign": {"agree": 3, "disagree": 0}, "on_each_pair's_order": {"agree": 3, "disagree": 0}}, "PBEsol against r²SCAN+rVV10": {"on_each_member's_sign": {"agree": 3, "disagree": 0}, "on_each_pair's_order": {"agree": 3, "disagree": 0}, "mean_difference": 0.0217, "mean_absolute_difference_as_percent_of_the_mean_size": 7.1, "mean_absolute_difference_in_changes_between_members_as_percent_of_their_mean_size": 18.8}, "RPBE against r²SCAN+rVV10": {"on_each_member's_sign": {"agree": 3, "disagree": 0}, "on_each_pair's_order": {"agree": 3, "disagree": 0}, "mean_difference": -0.086, "mean_absolute_difference_as_percent_of_the_mean_size": 28.2, "mean_absolute_difference_in_changes_between_members_as_percent_of_their_mean_size": 51.5}}}, {"quantity": "barrier for hopping, in any other direction, in eV", "methods_and_checks": ["Plane-wave PAW in the DFT code. Sites and paths were searched on a learned potential that was corrected to each member's first method, and were converged in every semilocal one, while any hybrid's values are single points. A barrier for hopping is the highest saddle on the lowest route that was found from the adatom's lowest site to a copy of it, less that site's energy. On flat faces, mostly of metals, r²SCAN+rVV10's barriers have a median error of 26% against 87 measurements, which misses our mark of 20%."], "members": [{"member": "W(100)", "note": "Its own record lists a doubt.", "r²SCAN+rVV10": 0.477, "PBEsol": 0.515, "RPBE": 0.388}, {"member": "W(211)", "note": "Its own record lists a doubt.", "PBEsol": 0.744, "r²SCAN+rVV10": 0.696, "RPBE": 0.455}], "agreement": {"margin": 0.02, "all methods": {"on_each_member's_sign": {"agree": 2, "disagree": 0}, "on_each_pair's_order": {"agree": 1, "disagree": 0}}, "PBEsol against r²SCAN+rVV10": {"on_each_member's_sign": {"agree": 2, "disagree": 0}, "on_each_pair's_order": {"agree": 1, "disagree": 0}, "mean_difference": 0.043, "mean_absolute_difference_as_percent_of_the_mean_size": 7.3, "mean_absolute_difference_in_changes_between_members_as_percent_of_their_mean_size": 4.6}, "RPBE against r²SCAN+rVV10": {"on_each_member's_sign": {"agree": 2, "disagree": 0}, "on_each_pair's_order": {"agree": 1, "disagree": 0}, "mean_difference": -0.165, "mean_absolute_difference_as_percent_of_the_mean_size": 28.1, "mean_absolute_difference_in_changes_between_members_as_percent_of_their_mean_size": 69.4}}}, {"quantity": "adsorption energy, in eV", "methods_and_checks": ["Plane-wave PAW in the DFT code. Sites and paths were searched on a learned potential that was corrected to each member's first method, and were converged in every semilocal one, while any hybrid's values are single points. An adsorption energy is from the clean slab and the free atom, and is negative where the atom binds. Against 26 measured adsorption energies of metal atoms, nearly all on metals, r²SCAN+rVV10's median error is 26% (0.53 eV; always guessing the measured median gives 15%), and it binds too strongly in 21. That misses our mark of 10%."], "members": [{"member": "W(100)", "note": "Its own record lists a doubt.", "r²SCAN+rVV10": -3.457, "PBEsol": -3.418, "RPBE": -2.548}, {"member": "W(110)", "r²SCAN+rVV10": -3.171, "PBEsol": -3.121, "RPBE": -2.321}, {"member": "W(211)", "note": "Its own record lists a doubt.", "PBEsol": -3.465, "r²SCAN+rVV10": -3.473, "RPBE": -2.518}], "agreement": {"margin": 0.02, "all methods": {"on_each_member's_sign": {"agree": 3, "disagree": 0}, "on_each_pair's_order": {"agree": 2, "disagree": 1}}, "PBEsol against r²SCAN+rVV10": {"on_each_member's_sign": {"agree": 3, "disagree": 0}, "on_each_pair's_order": {"agree": 2, "disagree": 0, "too_close_to_tell": 1}, "mean_difference": 0.0323, "mean_absolute_difference_as_percent_of_the_mean_size": 1.0, "mean_absolute_difference_in_changes_between_members_as_percent_of_their_mean_size": 13.9}, "RPBE against r²SCAN+rVV10": {"on_each_member's_sign": {"agree": 3, "disagree": 0}, "on_each_pair's_order": {"agree": 2, "disagree": 0, "too_close_to_tell": 1}, "mean_difference": 0.905, "mean_absolute_difference_as_percent_of_the_mean_size": 26.9, "mean_absolute_difference_in_changes_between_members_as_percent_of_their_mean_size": 34.8}}}]}